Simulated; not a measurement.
{"formula": "ScFe6Ga6", "space_group": "Immm", "property": "Raman spectrum", "method": {"name": "harmonic modes at Γ, from force constants by displacements in r²SCAN", "program": "The DFT code, with our own scripts for the modes and their symmetries", "known_error": "In our tests on 8 metals, half of 23 measured Raman lines were met within 2.1%, but three were 13 to 15% off."}, "notes": ["The lines' areas aren't calculated.", "Scattering by magnons is left out.", "The k-points can move a metal's low modes far: in our tests a denser mesh raised one by half in one metal, and made a large imaginary one real in another.", "The remaining notes are on the crystal's structure and ground state.", "r²SCAN can give a metal moments that are too large, or that the real one lacks, and can choose the wrong order."], "caution": "Some of these results are doubtful; see the notes after them.", "values": {"lines_allowed_by_symmetry": 12, "strongest_line_cm-1": null, "strongest_line_percent_of_area": null, "strongest_line_efficiency_1e-9_per_cm_per_sr": null, "total_efficiency_1e-9_per_cm_per_sr": null, "lines": [{"frequency_cm-1": 110, "symmetry": "B2g", "kinetic_energy_and_motion": "Ga 100%"}, {"frequency_cm-1": 115, "symmetry": "Ag", "kinetic_energy_and_motion": "Ga 89%"}, {"frequency_cm-1": 137, "symmetry": "B1g", "kinetic_energy_and_motion": "Ga 82%, Fe 18%"}, {"frequency_cm-1": 152, "symmetry": "Ag", "kinetic_energy_and_motion": "Ga 99%"}, {"frequency_cm-1": 169, "symmetry": "B3g", "kinetic_energy_and_motion": "Ga 100%"}, {"frequency_cm-1": 176, "symmetry": "B2g", "kinetic_energy_and_motion": "Ga 100%"}, {"frequency_cm-1": 179, "symmetry": "Ag", "kinetic_energy_and_motion": "Ga 94%"}, {"frequency_cm-1": 189, "symmetry": "B3g", "kinetic_energy_and_motion": "Ga 86%"}, {"frequency_cm-1": 210, "symmetry": "B3g", "kinetic_energy_and_motion": "Ga 96%"}, {"frequency_cm-1": 242, "symmetry": "Ag", "kinetic_energy_and_motion": "Fe 83%, Ga 17%"}, {"frequency_cm-1": 252, "symmetry": "B1g", "kinetic_energy_and_motion": "Fe 82%, Ga 18%"}, {"frequency_cm-1": 277, "symmetry": "B3g", "kinetic_energy_and_motion": "Fe 82%, Ga 18%"}], "optical_modes_by_where_symmetry_allows_them": {"Raman": "4Ag + 2B1g + 2B2g + 4B3g", "infrared": "7B1u + 7B2u + 7B3u", "neither Raman nor infrared": "3Au"}}, "structure": {"cell": {"a": 4.974, "b": 8.453, "c": 8.561}, "sites": [["Sc", "2a", 0, 0, 0], ["Fe", "4h", 0, 0.2571, 0.5], ["Fe", "8k", 0.25, 0.25, 0.25], ["Ga", "4g", 0, 0.3278, 0], ["Ga", "4i", 0, 0, 0.3416], ["Ga", "4j", 0.5, 0, 0.1791]], "relaxed_in": "r²SCAN", "starting_structure": "a measured one from the Crystallography Open Database"}, "ground_state": {"method": "r²SCAN", "program": "dft", "energy_above_hull_meV_per_atom": 0, "magnetic_order": "ferromagnetic"}, "notes_on_the_results": {"notes": ["In r²SCAN the crystal has no gap, so any laser would be in resonance.", "A separate calculation of its harmonic spectrum, by frozen waves, found no imaginary mode at its own wavevectors."]}, "run_times": {"this_property": ["r²SCAN finite-difference Γ-point phonons with their ground state (13 atoms, 500 k-points, spin-polarised): 30 min on 16 vCPUs (Intel Xeon)."]}}